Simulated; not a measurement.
{"formula": "Rb2BeCl4", "space_group": "P2_1/m", "property": "Bader charges", "method": {"name": "r²SCAN+rVV10, with Bader's analysis of the density", "program": "our DFT code", "known_error": "In our tests on over 100 crystals, our DFT code's and VASP's mean charges of an element differed by 0.01 e in the median, and by about 0.3 e at most, in perchlorates, where our DFT code's match a calculation with all the electrons."}, "notes": ["A Bader charge is not an oxidation state: in a salt it's usually smaller, and in an alloy it also counts how the atoms share the space.", "Our own script averages the atoms' charges, and gives any maximum of the density on a bond between two like atoms of a non-metal or metalloid to those atoms.", "The remaining notes are on the crystal's structure and ground state.", "The gap of a halide in r²SCAN+rVV10 is typically 25 to 35% too narrow, by our tests."], "caution": "The crystal's structure or ground state is in some doubt; see the notes after the results.", "structure": {"cell": {"a": 6.513, "b": 6.812, "c": 9.153, "beta": 110.02}, "sites": [["Rb", "2e", 0.1985, 0.25, 0.0289], ["Rb", "2e", 0.3448, 0.25, 0.6011], ["Be", "2e", 0.8284, 0.25, 0.2294], ["Cl", "2e", 0.6082, 0.25, 0.3413], ["Cl", "2e", 0.6729, 0.25, 0.9895], ["Cl", "4f", -0.0202, 0.5093, 0.7132]], "relaxed_in": "r²SCAN+rVV10", "starting_structure": "a calculated one, made by putting other elements into a structure from the Materials Project or the Crystallography Open Database and relaxing it with the learned potential PET-OMat"}, "values": {"mean_charges_e": {"Rb": 0.87, "Be": 1.72, "Cl": -0.87}, "mean_basin_volumes_Å3": {"Rb": 27.4, "Be": 1.8, "Cl": 33.5}}, "ground_state": {"method": "r²SCAN+rVV10", "program": "our DFT code", "energy_above_hull_meV_per_atom": 13, "magnetic_order": "none"}, "notes_on_the_results": {"notes": ["The remaining notes are on the crystal's structure and ground state.", "The crystal's relaxation moved far from the starting structure.", "The crystal lies 13 meV per atom above another structure of this formula, one built by analogy with a form of Rb₂ZnCl₄, in space group Pnma."]}, "run_times": {"this_property": ["Our DFT code, r²SCAN+rVV10 single point with Bader charges (14 atoms, 96 k-points): 17 s on 16 vCPUs (Intel Xeon)."]}}